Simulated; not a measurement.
{"title": "H* + H* → H₂(g), at two bonded surface atoms (Ga–H and As–H) on GaAs(110), strained by −1.5% in its plane", "sort": "recombinative desorption", "process": "epitaxy on GaAs from the vapour, or its doping, pretreatment or contamination", "equation": "H* + H* → H₂(g)", "surface": "GaAs(110), strained by −1.5% in its plane: unreconstructed, and the face of cleavage rather than the usual one of growth. It is clean but for the reacting site. The site is two bonded surface atoms (Ga and As), which each bear H. In the equation, * marks a group on the surface.", "series": [{"series": "recombinative desorption, as the strain changes (reaction: H* + H* → H₂(g); crystal: GaAs; face: (110); cover of the other sites: none; at two bonded surface atoms (Ga–H and As–H))", "what_changes": "the strain", "here": "strained by −1.5% in its plane"}, {"series": "recombinative desorption, as the reaction changes (crystal: GaAs; face: (110); cover of the other sites: none; site: two bonded surface atoms; strain: strained by −1.5% in its plane)", "what_changes": "the reaction", "here": "H* + H* → H₂(g), at two bonded surface atoms (Ga–H and As–H)"}], "method": {"slab": "The slab has 5 atomic layers, and was built, before its strain, at the bulk's r²SCAN+rVV10 lattice constants. Its lowest layer is held, as is the underside's ending of H. The top's reconstruction and cover were chosen, and weren't tested against others. For this record DFT relaxed all but the 24 held atoms of the slab's 74 (Ga₃₀As₃₀H₁₄), in a periodic cell of 11.80 by 11.13 Å at 90° (1.31 nm²) that is 25 Å high.", "dft": "Plane-wave PAW DFT in our DFT code, with a cutoff of 510 eV (around which the plane waves fade out), a 2×2 mesh of k-points shifted from Γ by 0.5 and 0.5 of a step, Gaussian smearing of 0.02 eV and a dipole correction. Each gas is one molecule in a box, at the same cutoff. Structures were converged on r²SCAN+rVV10's own forces, to 0.03 eV/Å unless a doubt says otherwise, by our optimiser, in which a learned potential only chooses the next point. Each energy is then a single point with a search for lower electronic states, magnetic ones included. The values in HSE06-D3(BJ), rev-vdW-DF2, RPBE and ωB97M-V are such single points on r²SCAN+rVV10's structures, and not those methods' own minima or saddles. RPBE has no dispersion term, so can put a state that dispersion binds, as it does a large adsorbed molecule, far too high.", "search": "Paths were searched with the potential PET-MAD (PET-MAD-S 1.6, learned from r²SCAN without spin), with D3(BJ) added. From 1 choice of reacting atoms it relaxed 95 poses with the bonds half made, tried to climb from 1 of them to saddles, and drove the bonds from 10 other starts, and found 11 paths, repeats included. One of the lowest paths was then tried in DFT. Each saddle has a negative curvature in DFT, and was followed down on both sides. A lower path, or another reaction altogether, may exist.", "zero_point_terms": "They are harmonic, from the vibrations of 8 atoms at and around the reacting bonds, with all the others held. Each is for r²SCAN+rVV10's own states, and needn't suit a method whose value is between others.", "warnings": "The optimiser's points go through the program's interface for dynamics, which can warn of a trajectory's energy whenever the search jumps to an unrelated structure. A real change of electronic state at a given structure shows against its single point, and is then listed as a doubt."}, "known_errors": ["This sort of step missed our check against measurements. Against 6 measured barriers to the desorption of H₂ from Si, Ge and diamond, and of HCl and HBr from Ge, with zero-point terms added and the lowest of our mechanisms for each, r²SCAN+rVV10 was off by 0.33 eV on average (15% of their mean size), and too high in 4. On the same structures the error was 0.34 eV (15%) in HSE06-D3(BJ), 0.43 eV (19%) in rev-vdW-DF2, 0.49 eV (21%) in RPBE. Of 8 differences over 0.3 eV between those cases, r²SCAN+rVV10 had the right sign in 8, and was off by 0.63 eV (39%) on average. Most of the references rest on desorption peaks with an assumed prefactor, and are uncertain by about 15%. The largest misses, on diamond, are each for one mechanism. ", "In 94 random steps of this kind, a second search with two to four times the tries found a path more than 0.1 eV lower, or one with no barrier, in 6, where barriers averaged 1.0 eV. Six slower ones hadn't ended, and neither search can find a mechanism that wasn't among its routes.", "On our structures, mostly of non-metals, VASP's single points repeated 133 of r²SCAN+rVV10's barriers to 0.008 eV on average (1% of their mean size), and 159 reaction energies to 0.012 eV (1%). A finer k-mesh moved such values by under 0.01 eV on average (under 1%), and by 0.17 eV at most.", "Energies are electronic ones, extrapolated to no smearing, with no zero-point, thermal or entropy terms and no spin–orbit coupling. They hold for this slab and coverage, and the slab's size wasn't varied for this case."], "doubts": ["Some of these results are doubtful; see the notes after them."], "reacting_bonds": {"site_and_mechanism": "the two groups join and leave", "bonds_to_form": ["H73–H74"], "bonds_to_break": ["Ga8–H73", "As4–H74"]}, "outcome": "One saddle was found on the path.", "values": [{"quantity": "barrier", "definition": "The energy of the saddle less that of the surface before the step. The path itself starts 0.58 eV above the latter, and no barrier between those two was calculated.", "eV": {"r²SCAN+rVV10": 1.36, "HSE06-D3(BJ)": 1.43, "rev-vdW-DF2": 1.25, "RPBE": 1.24, "ωB97M-V": 1.62}, "agreement": "The slab's 4 methods with dispersion span 0.37 eV, or 27% of r²SCAN+rVV10's value.", "zero_point_term_to_add_eV": {"r²SCAN+rVV10": -0.08}}, {"quantity": "reverse barrier", "definition": "The energy of the saddle less that of the path's end.", "eV": {"r²SCAN+rVV10": 1.29, "HSE06-D3(BJ)": 1.34, "rev-vdW-DF2": 1.32, "RPBE": 1.37, "ωB97M-V": 1.52}, "agreement": "The slab's 4 methods with dispersion span 0.23 eV, or 18% of r²SCAN+rVV10's value.", "zero_point_term_to_add_eV": {"r²SCAN+rVV10": -0.03}}, {"quantity": "reaction energy", "definition": "The energy of the products apart less that of the surface before the step. It's negative where the step releases energy. The surface after is the lowest of 2 relaxed forms.", "eV": {"r²SCAN+rVV10": 0.15, "HSE06-D3(BJ)": 0.2, "rev-vdW-DF2": -0.03, "RPBE": -0.22, "ωB97M-V": 0.21}, "agreement": "The slab's 4 methods with dispersion lie on both sides of zero, and span 0.24 eV, or 160% of r²SCAN+rVV10's value. RPBE, without dispersion, has the opposite sign to r²SCAN+rVV10.", "zero_point_term_to_add_eV": {"r²SCAN+rVV10": -0.12}}, {"quantity": "reaction energy before anything leaves", "definition": "The energy of the path's end less that of the surface before the step.", "eV": {"r²SCAN+rVV10": 0.07, "HSE06-D3(BJ)": 0.09, "rev-vdW-DF2": -0.07, "RPBE": -0.12, "ωB97M-V": 0.1}, "agreement": "The slab's 4 methods with dispersion disagree on the sign, and span 0.17 eV. RPBE, without dispersion, has the opposite sign to r²SCAN+rVV10.", "zero_point_term_to_add_eV": {"r²SCAN+rVV10": -0.05}}, {"quantity": "desorption energy of what leaves", "definition": "The energy of the products apart less that of the path's end. It includes the surface's relaxation afterwards, and no barrier to it was searched for.", "eV": {"r²SCAN+rVV10": 0.08, "HSE06-D3(BJ)": 0.11, "rev-vdW-DF2": 0.04, "RPBE": -0.09, "ωB97M-V": 0.11}, "agreement": "The slab's 4 methods with dispersion agree on the sign, and span 0.07 eV. RPBE, without dispersion, has the opposite sign to r²SCAN+rVV10.", "zero_point_term_to_add_eV": {"r²SCAN+rVV10": -0.07}}], "rate_constants": {"about": "log₁₀ of rates in s⁻¹ over one saddle at one site, by harmonic transition-state theory. Each takes its method's energies, and r²SCAN+rVV10's quantum vibrations of the atoms that the zero-point terms cover, with those under 50 cm⁻¹ raised to that. The spread is that of the methods with dispersion. It isn't the whole error, since tunnelling, other paths, anharmonic motion and the other atoms' entropy are left out. None is given where a barrier is too low for the theory, or from a molecule that the method binds by under 3kT. They haven't been checked against measurements, and aren't rates of growth or etching.", "tables": [{"of": "From the surface before the step over the saddle.", "rates": [{"celsius": 400, "log10_per_second": {"r²SCAN+rVV10": 3.5, "HSE06-D3(BJ)": 3.0, "rev-vdW-DF2": 4.2, "RPBE": 4.3, "ωB97M-V": 1.5}, "spread_in_decades": 2.7}, {"celsius": 550, "log10_per_second": {"r²SCAN+rVV10": 5.2, "HSE06-D3(BJ)": 4.8, "rev-vdW-DF2": 5.9, "RPBE": 5.9, "ωB97M-V": 3.6}, "spread_in_decades": 2.3}, {"celsius": 700, "log10_per_second": {"r²SCAN+rVV10": 6.5, "HSE06-D3(BJ)": 6.1, "rev-vdW-DF2": 7.0, "RPBE": 7.1, "ωB97M-V": 5.1}, "spread_in_decades": 1.9}]}]}, "states": {"about": "All of these are r²SCAN+rVV10's, unless a key names another method. An atom's number is its place in the cell, and a bonded neighbour is any atom within about 1.3 times the sum of the covalent radii, which at a saddle can be a mere contact. Energies count from the surface before the step, with any arriving gas far away. An imaginary wavenumber is from DFT's curvature along a direction that the optimiser's model gave, so its size is a lower limit. Stiff vibrations are the harmonic ones above 1300 cm⁻¹, of the atoms around the reacting bonds alone. A slab's gap and edges are those of the whole thin slab at its k-points, surface states and underside included, so they aren't the material's own. Those points omit Γ, so they can overstate even the slab's gap, and serve only to compare states. Where a molecule has no bound empty level, its LUMO is a state of its box. The dipole is the whole cell's, and is positive where its positive end is on top.", "in_order": [{"state": "the surface before the step", "is": "a minimum", "energy_eV": 0.0, "lengths_Å": {"H73–H74": 3.92, "Ga8–H73": 1.55, "As4–H74": 1.51}, "stiff_vibrations_per_cm": [1953, 2187], "bonded_neighbours_Å": {"As4": "H74 1.51, Ga7 2.41, Ga16 2.46, Ga8 2.52", "Ga8": "H73 1.55, As5 2.43, As20 2.45, As4 2.52", "H73": "Ga8 1.55", "H74": "As4 1.51"}, "bader_charges_e": {"As4": -0.3, "Ga8": 0.87, "H73": -0.35, "H74": -0.21}, "gap_eV": {"r²SCAN+rVV10": 1.78, "HSE06-D3(BJ)": 2.18}, "band_edges_from_the_vacuum_eV": {"r²SCAN+rVV10": {"highest_filled": -5.4, "lowest_empty": -3.62}, "HSE06-D3(BJ)": {"highest_filled": -5.58, "lowest_empty": -3.41}}, "dipole_e_Å": -0.08}, {"state": "the path's start", "is": "a minimum", "energy_eV": 0.58, "lengths_Å": {"H73–H74": 2.75, "Ga8–H73": 1.55, "As4–H74": 1.56}, "other_bonds_since_the_reactants": "Ga8–H74 formed"}, {"state": "the saddle", "is": "a saddle", "energy_eV": 1.36, "lengths_Å": {"H73–H74": 1.18, "Ga8–H73": 1.67, "As4–H74": 1.81}, "angles_deg": {"Ga8–H73–H74": 74, "As4–H74–H73": 164}, "imaginary_wavenumber_per_cm": 1096, "stiff_vibrations_per_cm": [1364, 1626], "bonded_neighbours_Å": {"As4": "H74 1.81, Ga7 2.40, Ga16 2.47, Ga8 2.77", "Ga8": "H73 1.67, H74 1.76, As5 2.38, As20 2.38, As4 2.77", "H73": "Ga8 1.67", "H74": "Ga8 1.76, As4 1.81"}, "bader_charges_e": {"As4": -0.55, "Ga8": 0.8, "H73": -0.3, "H74": -0.01}, "gap_eV": {"r²SCAN+rVV10": 1.79, "HSE06-D3(BJ)": 2.18}, "dipole_e_Å": -0.1}, {"state": "the path's end", "is": "a minimum", "energy_eV": 0.07, "lengths_Å": {"H73–H74": 0.75, "Ga8–H73": 2.67, "As4–H74": 3.43}, "stiff_vibrations_per_cm": [4303], "bonded_neighbours_Å": {"As4": "Ga7 2.40, Ga8 2.41, Ga16 2.47", "Ga8": "As5 2.40, As20 2.41, As4 2.41", "H73": "H74 0.75", "H74": "H73 0.75"}, "bader_charges_e": {"As4": -0.64, "Ga8": 0.7, "H73": 0.01, "H74": -0.01}, "gap_eV": {"r²SCAN+rVV10": 1.73, "HSE06-D3(BJ)": 2.11}, "dipole_e_Å": -0.06}, {"state": "the surface after the step", "is": "a minimum", "bonded_neighbours_Å": {"As4": "Ga7 2.40, Ga8 2.40, Ga16 2.47", "Ga8": "As5 2.40, As4 2.40, As20 2.40"}, "bader_charges_e": {"As4": -0.63, "Ga8": 0.68}, "gap_eV": {"r²SCAN+rVV10": 1.71, "HSE06-D3(BJ)": 2.09}, "band_edges_from_the_vacuum_eV": {"r²SCAN+rVV10": {"highest_filled": -5.44, "lowest_empty": -3.73}, "HSE06-D3(BJ)": {"highest_filled": -5.61, "lowest_empty": -3.52}}, "dipole_e_Å": -0.1}, {"state": "the leaving gas", "is": "a molecule of H₂", "lengths_Å": {"H73–H74": 0.74}, "stiff_vibrations_per_cm": [4429], "bonded_neighbours_Å": {"H73": "H74 0.74", "H74": "H73 0.74"}, "bader_charges_e": {"H73": 0.0, "H74": 0.0}, "homo_lumo_gap_eV": {"r²SCAN+rVV10": 10.91, "HSE06-D3(BJ)": 11.49}}]}, "structures": {"about": "Positions in Å of the reacting groups and the atoms that hold them, with the vacuum along +z. The slab is periodic in its plane, so two bonded atoms may be printed a cell apart. The minima and saddles are r²SCAN+rVV10's.", "the path's start": "As4 1.93 3.95 15.49; As5 5.88 3.89 15.61; Ga7 -0.11 5.07 14.89; Ga8 4.33 5.70 15.40; Ga16 1.93 2.69 13.36; As20 3.98 6.88 13.30; H73 3.86 6.50 16.64; H74 2.65 5.04 14.64", "the saddle": "As4 1.92 3.85 15.62; As5 5.91 3.84 15.61; Ga7 -0.05 5.05 14.93; Ga8 4.17 5.37 15.09; Ga16 2.00 2.78 13.39; As20 3.92 6.87 13.25; H73 3.58 6.18 16.42; H74 2.76 5.37 16.14", "the path's end": "As4 1.97 3.88 15.59; As5 5.91 3.88 15.59; Ga7 0.00 5.08 14.91; Ga8 3.94 5.10 14.94; Ga16 1.96 2.74 13.41; As20 3.93 6.87 13.31; H73 4.24 6.85 16.92; H74 3.62 6.48 17.11"}, "notes_on_the_results": {"doubts": ["The path's start lies 0.58 eV above the surface before the step. No path up to it was converged, so a higher saddle may lie there."]}, "run_times": ["relaxations with the learned potential PET-MAD and D3(BJ) (74 atoms): 19 s on 8 vCPUs (AMD EPYC).", "search for the step's paths with the learned potential PET-MAD and D3(BJ) (74 atoms): 395 s on 16 vCPUs (AMD EPYC).", "r²SCAN+rVV10 relaxation in our DFT code, with the learned potential PET-MAD choosing the steps, 3 runs (72 to 74 atoms): 106 to 189 s each on 16 vCPUs (AMD EPYC, Intel Xeon).", "r²SCAN+rVV10 single point in our DFT code, with a search for lower electronic states, 7 runs (72 to 74 atoms): 153 to 390 s each on 16 vCPUs (AMD EPYC, AMD EPYC 9755, Intel Xeon).", "r²SCAN+rVV10 search for saddles and their ends in our DFT code, with the learned potential PET-MAD choosing the steps (74 atoms): 425 s on 16 vCPUs (AMD EPYC).", "r²SCAN+rVV10 relaxation of a molecule in our DFT code, with the learned potential PET-MAD choosing the steps (2 atoms): 16 s on 8 vCPUs (AMD EPYC).", "r²SCAN+rVV10 single point of a molecule in our DFT code, with a search for lower electronic states (2 atoms): 39 s on 8 vCPUs (AMD EPYC).", "rev-vdW-DF2 single point of a molecule in our DFT code, with a search for lower electronic states (2 atoms): 20 s on 8 vCPUs (AMD EPYC).", "RPBE single point of a molecule in our DFT code, with a search for lower electronic states (2 atoms): 13 s on 8 vCPUs (AMD EPYC).", "HSE06-D3(BJ) single point of a molecule in our DFT code, with a search for lower electronic states (2 atoms): 23 s on 8 vCPUs (AMD EPYC).", "ωB97M-V single point of a molecule in our DFT code, with a search for lower electronic states (2 atoms): 57 s on 8 vCPUs (AMD EPYC).", "rev-vdW-DF2 single point in our DFT code, with a search for lower electronic states (74 atoms): 76 s on 16 vCPUs (AMD EPYC).", "RPBE single point in our DFT code, with a search for lower electronic states (74 atoms): 122 s on 16 vCPUs (AMD EPYC 9755).", "HSE06-D3(BJ) single point in our DFT code, with a search for lower electronic states (74 atoms): 2,027 s on 16 vCPUs (Intel Xeon).", "ωB97M-V single point in our DFT code, with a search for lower electronic states (74 atoms): 3,956 s on 16 vCPUs (AMD EPYC 9755).", "rev-vdW-DF2 single points on 3 structures in our DFT code, with a search for lower electronic states (74 atoms): 418 s on 16 vCPUs (AMD EPYC 9755).", "RPBE single points on 3 structures in our DFT code, with a search for lower electronic states (74 atoms): 190 s on 16 vCPUs (AMD EPYC).", "HSE06-D3(BJ) single points on 3 structures in our DFT code, with a search for lower electronic states (74 atoms): 6,471 s on 16 vCPUs (Intel Xeon).", "ωB97M-V single points on 3 structures in our DFT code, with a search for lower electronic states (74 atoms): 11,773 s on 16 vCPUs (AMD EPYC 9755).", "r²SCAN+rVV10 force constants by finite differences in our DFT code, 4 runs (72 to 74 atoms): 488 to 1,171 s each on 16 vCPUs (AMD EPYC, AMD EPYC 9755, Intel Xeon).", "r²SCAN+rVV10 force constants by finite differences in our DFT code (2 atoms): 45 s on 8 vCPUs (AMD EPYC)."]}